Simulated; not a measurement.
{"formula": "C22H28Br2N4O2PtS2", "space_group": "P-1", "property": "spin–orbit splittings at the band edges", "method": {"name": "r²SCAN with spin–orbit coupling", "program": "dft", "known_error": "In our tests on 11 semiconductors with no atom heavier than tellurium, r²SCAN's split-off energies were typically 5% under the measured ones (in Carrier and Wei, arXiv:cond-mat/0403409), while its gaps are usually too narrow, and its spin splittings have had only one test against measurement (Sakano et al., arXiv:1205.3005)."}, "notes": ["The bands, and so the gap, were made self-consistent with spin–orbit coupling, with no atom moved.", "The crystal has an inversion, which with time reversal keeps every level twofold, so no band's spins are split.", "Coordinates of k are in the reciprocal axes of the conventional cell.", "The remaining notes are on the crystal's structure and ground state.", "In a crystal of molecules, the gap in r²SCAN+rVV10 was typically 35 to 45% narrower than by G₀W₀ in our tests.", "With spin–orbit coupling a gap in r²SCAN+rVV10 is usually too narrow, so it needn't be nearer the real one than the gap without."], "structure": {"cell": {"a": 8.366, "b": 8.76, "c": 9.72, "alpha": 104.89, "beta": 111.53, "gamma": 97.87}, "sites": [["N", "2i", 0.0826, 0.2737, 0.6726], ["N", "2i", 0.1281, 0.9576, 0.3746], ["H", "2i", 0.0048, 0.2597, 0.5583], ["H", "2i", 0.1545, 0.0477, 0.3316], ["H", "2i", 0.1398, 0.5693, 0.6352], ["H", "2i", 0.1588, 0.5548, 0.1439], ["H", "2i", 0.2167, 0.4825, 0.8704], ["H", "2i", 0.2629, 0.4456, 0.5668], ["H", "2i", 0.2492, 0.7575, 0.0306], ["H", "2i", 0.355, 0.3709, 0.8134], ["H", "2i", 0.3455, 0.5751, 0.415], ["H", "2i", 0.378, 0.2095, 0.4267], ["H", "2i", 0.4181, 0.7378, 0.8733], ["H", "2i", 0.4379, 0.7392, 0.6999], ["H", "2i", 0.4654, 0.0286, 0.8129], ["H", "2i", 0.4578, 0.3844, 0.1956], ["Pt", "1a", 0, 0, 0], ["C", "2i", 0.0252, 0.1622, 0.7252], ["C", "2i", 0.2354, 0.4139, 0.7684], ["C", "2i", 0.2368, 0.9699, 0.5262], ["C", "2i", 0.2567, 0.5211, 0.6728], ["C", "2i", 0.281, 0.6514, 0.2124], ["C", "2i", 0.3328, 0.7636, 0.1484], ["C", "2i", 0.3864, 0.6624, 0.3652], ["C", "2i", 0.4021, 0.1042, 0.6106], ["C", "2i", 0.4236, 0.6611, 0.7678], ["C", "2i", 0.4563, 0.2154, 0.5458], ["C", "2i", 0.491, 0.8845, 0.2358], ["O", "2i", 0.1984, 0.8736, 0.5881], ["S", "2i", 0.1426, 0.1735, 0.9141], ["Br", "2i", 0.0541, 0.247, 0.2181]], "relaxed_in": "r²SCAN+rVV10", "starting_structure": "a measured one from the Crystallography Open Database"}, "values": {"r²SCAN_gap_without_the_coupling_eV": 2.4, "r²SCAN_gap_with_the_coupling_eV": 2.24, "valence_top_at": "zone-boundary point k = (0.5, 0, −0.5)", "conduction_bottom_at": "zone-boundary point k = (0.5, 0.5, −0.5)", "valence_spin_splitting_meV": 0, "valence_spin_splitting_coefficient_α_eV_Å": 0, "conduction_spin_splitting_meV": 0, "conduction_spin_splitting_coefficient_α_eV_Å": 0}, "ground_state": {"method": "r²SCAN+rVV10", "program": "dft", "energy_above_hull_meV_per_atom": 168, "magnetic_order": "none"}, "notes_on_the_results": {"notes": ["Without the coupling, the valence edge at the zone-boundary point k = (0.5, 0, −0.5) has three levels within 494 meV. With it, the second pair of levels there lies 207 meV lower than the first, and the third 679 meV lower. The closest fit to one threefold level has a split-off energy of 418 meV. That doesn't count as a value, since levels so far apart may be unrelated, and fit by chance.", "Without the coupling, the conduction edge isn't a threefold level that lies clear of the other bands, so it gets no split-off energy."]}, "run_times": {"this_property": ["r²SCAN single point, 2 runs (61 atoms): 8 s (18 k-points) and 31 s (80 k-points) on 16 vCPUs.", "r²SCAN single point with band energies, 2 runs (61 atoms, 18 k-points): 13 s (bands at 52 k-points) and 58 s (bands at 78 k-points) on 16 vCPUs.", "r²SCAN+SOC single point with band energies (61 atoms, 18 k-points, with a search for the band edges over many further k-points): 40 s on 16 vCPUs (Intel Xeon).", "Together these used 40 vCPU-minutes."]}}